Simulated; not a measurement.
{"formula": "Nb2CAs", "space_group": "P6_3/mmc", "property": "relaxed structure and ground state", "method": {"name": "r²SCAN+D4", "program": "dft", "in_general": "The crystal is relaxed with density functional theory in a plane-wave PAW code, using r²SCAN+D4, with spin. That is r²SCAN, a meta-GGA functional, with the D4 correction for dispersion forces. DFT starts from a learned potential's guess (PET-MAD or PET-OMat) where that lies near the starting structure, and from the starting structure too where the guess goes far. A few collinear magnetic orders are tried wherever a moment survives, and the relaxation keeps the starting symmetry unless such an order lowers it. All this is at 0 K, for perfectly ordered crystals, without zero-point energy, spin–orbit coupling or a Hubbard U. D4 adds an attraction between pairs of atoms, whose strength goes by their elements, their numbers of neighbours and their estimated charges, and a term for triples. For many elements the pairs' strength can change abruptly with the number of neighbours, which put steps of up to 40 meV per atom in the energies of their measured crystals as we scaled the cells. Such steps turned up with Be, Na, Mg, K, Ca, Cr, Mn, Fe, Co, Ni, Rb, Sr, Tc, Ru, Pd, In, Sn, Cs, Ba, Eu, Re, Os, Tl and Pb, though seldom with some of them. Smaller ones, of up to about 7 meV per atom, also turned up with some of the other elements, most often Mo and W."}, "structure": {"cell": {"a": 3.335, "c": 11.864}, "sites": [["Nb", "4f", "1/3", "2/3", 0.5944], ["C", "2a", 0, 0, 0], ["As", "2c", "1/3", "2/3", 0.25]], "relaxed_in": "r²SCAN+D4", "starting_structure": "a calculated one from the Materials Project", "before_relaxation": {"space_group": "P6_3/mmc", "cell": {"a": 3.357, "c": 11.932}, "sites": [["Nb", "4f", "1/3", "2/3", 0.5947], ["C", "2a", 0, 0, 0], ["As", "2c", "1/3", "2/3", 0.25]]}}, "values": {"volume_Å3_per_atom": 14.28, "density_g_per_cm3": 7.93, "formation_energy_eV_per_atom": -0.779, "band_gap_eV": 0.0, "magnetic_order": "none"}, "notes_on_the_results": {"notes": ["Relaxed Nb₂CAs: space group P6_3/mmc, 8 atoms in the primitive cell, 14.28 Å³ per atom, 7.93 g/cm³", "Neighbours: Nb has 3 C at 2.23 Å, 3 As at 2.67 Å and 9 Nb (3 at 2.95 and 6 at 3.33 Å) [NbC₃As₃ octahedron, angles 77 to 97°]. C has 6 Nb at 2.23 Å. As has 6 Nb at 2.67 Å.", "Formation energy: −0.779 eV per atom, from bcc Nb (space group Im-3m), graphite (space group P6_3/mmc) and grey As (space group R-3m).", "Magnetism: no moments. No lower state came from starting with parallel spins.", "Band gap (r²SCAN+D4): none, so it is a metal. The density of states at the Fermi level, averaged over about 0.1 eV, is 0.33 per eV per atom."]}, "run_times": {"this_calculation": ["r²SCAN+D4 single point, 5 runs (8 atoms): from 5 s (363 k-points, light settings) to 19 s (363 k-points, spin-polarised, light settings) on 4 vCPUs, summing to 55 s.", "r²SCAN+D4 relaxation (8 atoms, 484 k-points, 5 steps): 23 s on 4 vCPUs (AMD EPYC).", "r²SCAN+D4 relaxation (8 atoms, 1,125 k-points, 4 steps): 15 s on 16 vCPUs (Intel Xeon).", "r²SCAN+D4 single point with band energies (8 atoms, 576 k-points, bands at 184 k-points): 30 s on 4 vCPUs (Intel Xeon).", "Together these used 11 vCPU-minutes."]}}